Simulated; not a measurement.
{"formula": "Pd3P2S8", "space_group": "P-3m1", "property": "an insulator's quasiparticle gap, with spin–orbit coupling", "method": {"name": "G₀W₀ with spin–orbit coupling, starting from the crystal as relaxed in r²SCAN+rVV10", "program": "dft", "run_in": "G₀W₀ with spin–orbit coupling", "as_run": ["G₀W₀ from r²SCAN, by the DFT code, on the structure that r²SCAN+rVV10 relaxed in the DFT code, with the screening's full dependence on frequency and without phonons. Each band edge is then moved as spin–orbit coupling moves it in r²SCAN."], "by_quantity": ["band gap, least direct gap: G₀W₀ from r²SCAN, plus r²SCAN's shift by spin–orbit coupling"], "in_general": "One step of many-body perturbation theory corrects the band edges, usually r²SCAN's. With elements beyond Ni, each then moves as spin–orbit coupling moves it in r²SCAN. Excitons and phonons are left out. On 23 heavy-atom crystals it missed measured gaps by 0.2 eV on average and 0.9 at worst, mostly too wide. Beyond those, CsF's was 0.8 too narrow. Copper's filled d levels make gaps about 1 eV too narrow, probably partly because our basis is incomplete. The DFT code calculates the quasiparticle levels, and r²SCAN's with and without the coupling. Our own scripts extrapolate the first in plane waves and k-points, interpolate them onto the crystal's denser bands, and add the coupling's effect.", "caveats": ["No parameter was fitted to measurement, but r²SCAN is G₀W₀'s usual start here because it came nearest to measured gaps in tests, which may have included this crystal."]}, "notes": ["G₀W₀ from r²SCAN, by the DFT code, on the structure that r²SCAN+rVV10 relaxed in the DFT code, with the screening's full dependence on frequency and without phonons. Each band edge is then moved as spin–orbit coupling moves it in r²SCAN."], "values": {"band_gap_by_G₀W₀_plus_r²SCAN's_shift_by_spin–orbit_coupling_in_eV": 2.56, "least_direct_gap_by_G₀W₀_plus_r²SCAN's_shift_by_spin–orbit_coupling_in_eV": 2.72, "excess_of_the_least_direct_gap_over_the_band_gap_by_G₀W₀_plus_r²SCAN's_shift_by_spin–orbit_coupling_in_eV": 0.16}, "structure": {"cell": {"a": 6.882, "c": 7.242}, "sites": [["Pd", "3e", 0.5, 0, 0], ["P", "2d", "1/3", "2/3", 0.3333], ["S", "2d", "1/3", "2/3", 0.5972], ["S", "6i", 0.1794, 0.8206, 0.1872]], "relaxed_in": "r²SCAN+rVV10", "starting_structure": "a measured one from the Crystallography Open Database"}, "notes_on_the_results": {"notes": ["Band gap in G₀W₀, with spin–orbit coupling: 2.56 eV, indirect, from A to K. The least direct gap is 2.72 eV, at K. Without the coupling the band gap is 2.64 eV. The steps and the error that follow are of that gap.", "In r²SCAN without rVV10, G₀W₀'s two edge states lie 1.70 eV apart. With bare exact exchange in place of r²SCAN's exchange and correlation they would lie 9.1 eV apart, so screening takes back 6.5 eV. The quasiparticles' weights Z are 0.73 at the top and 0.74 at the bottom.", "Convergence: 18 k-points, with the screening and the empty bands cut off at 100 eV, give an unconverged 2.56 eV. Extrapolating the mesh, from 8 and 18 points, changes that by +0.01 eV. Extrapolating the basis, by runs with harder PAW files and cutoffs of up to 260 eV on a coarser mesh, and by a remainder that is fitted to higher cutoffs in small cells, changes it by +0.06 eV. The numerical error is about ±0.06 eV, mostly from the basis."], "on_the_method": {"caveats": ["The numerical error is about ±0.06 eV, mostly from the basis."], "uncertainty_of_the_calculation": {"band gap": "0.06 eV"}}}, "run_times": {"this_calculation": ["G₀W₀@r²SCAN quasiparticle energies with their ground state, 5 runs (13 atoms): from 14 s (2×2×2 k-mesh, 730 bands, 100 eV screening cutoff) to 56 s (6 k-points, 1,485 bands, 165 eV screening cutoff) on 4 vCPUs (AMD EPYC), summing to 2.1 min.", "G₀W₀@r²SCAN quasiparticle energies with their ground state (13 atoms, 6 k-points, 2,883 bands, 260 eV screening cutoff): 76 s on 16 vCPUs (AMD EPYC).", "r²SCAN+rVV10 single point with band energies (13 atoms, 48 k-points, bands at 3 k-points): 6 s on 4 vCPUs (AMD EPYC).", "r²SCAN single point, 2 runs (13 atoms): 10 s (48 k-points) and 12 s (144 k-points) on 4 vCPUs (AMD EPYC).", "r²SCAN single point with band energies, 2 runs (13 atoms, 48 k-points): 9 s (bands at 19 k-points) and 13 s (bands at 40 k-points) on 4 vCPUs (AMD EPYC).", "r²SCAN+SOC single point with band energies (13 atoms, 48 k-points, with a search for the band edges over many further k-points): 10 s on 16 vCPUs (AMD EPYC).", "Together these used 35 vCPU-minutes."]}}